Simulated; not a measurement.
{"subject": "Segregation of Sn in place of Cu to the (211) twin boundary of CuAl2 (θ phase)", "series": ["Guests in place of Cu at the (211) twin boundary of CuAl2 (θ phase), in which the guest changes", "Sn in place of Cu at the grain boundaries of CuAl2 (θ phase), in which the boundary changes"], "method": "Plane-wave PAW r²SCAN, at a cutoff of 450 eV, with no spin–orbit coupling, zero-point energy or entropy. The periodic cell has 144 sites and one guest for every 0.74 nm² of the boundary, 8.4 Å from its images. Its size is fixed, and its second boundary, whose atoms are held, is 14.1 Å away. The learned potential PET-MAD proposed forms at the boundary from 43 starts. r²SCAN relaxed 7 of those forms, mostly the likeliest to be lowest. The perfect crystal, in a cell of 96 sites, was searched likewise. Throughout, the perfect crystal included, the guest replaces one Cu atom. It may prefer another sort of site, which isn't compared here. A guest beside a vacancy wasn't tried, and a large one may lie lower there. Relaxations ran to 0.015 eV/Å, looser than the program's default, on 5 k-points with a Gaussian smearing of 0.25 eV. Each energy is a single point on 27 k-points, at a smearing of 0.15 eV, with a search for lower electronic states, extrapolated to no smearing. In those the program solves a few k-points and interpolates to the rest, which isn't its default, and the search's trials take a coarser mesh. The other cells' meshes are about as dense. The other methods are such single points on r²SCAN's lowest structures, scaled to their own volume of CuAl2: PBEsol (360 eV, lengths × 1.0011) and RPBE (360 eV, lengths × 1.0199). Neighbours are an element's atoms up to 1.25 times as far as its nearest. A Bader charge is left out where the program warned that the basins are ill-defined. A segregation energy is a form's energy less that of the guest's lowest form in the perfect crystal, so a negative one means that the boundary binds it. Whether the guest would dissolve or precipitate isn't tested.", "known_errors": "In our tests on 6 cases in conducting compounds, twice the area moved the lowest segregation energy by 0.03 eV on average (3% of the mean size, and at most 0.05 eV), and the change in the work of separation by 0.02 eV on average (2% of the mean size, and at most 0.03 eV). Harder searches on other potentials found a form over 0.05 eV lower, in the bulk or at the boundary, in 1 of 20 random cases, and on the faces in 1 of 20. The wider cells were of NiAl, RuAl and TiN, the searches were in those, ZrN and TaN, and neither had a silicide or an antisite.", "lab_check": "Too few measurements could be compared to pass or fail our segregation energies in conducting compounds. Against the only one, a loosely measured free energy in NiAl, r²SCAN bound the guest too strongly, by 438% of the measured size.", "clean_boundary": {"method": "r²SCAN", "crystal": "θ phase", "disorientation_deg": 68.16, "energy_J_m2": 0.283, "excess_volume_A": -0.0, "work_of_separation_J_m2": 2.2, "roomiest_hole_radius_A": 2.11, "roomiest_hole_radius_in_the_bulk_A": 1.85, "repeat_in_coincidence_cells": 1, "found_by": "A search of 873 trials on interatomic potentials, ranked by the learned PET-MAD, varied the grains' slide, the boundary's number of atoms and its repeat, at the crystal's composition. r²SCAN relaxed the lowest candidates, and this is the lowest of those that ended soundly, or the simplest that ties with it."}, "doubts": ["Some of these results are doubtful; see the notes after them."], "in_the_perfect_crystal": [{"form": "in place of Cu", "r²SCAN": {"site_without_the_guest": {"neighbours": "2 Cu at a mean 2.40 Å and 8 Al at a mean 2.56 Å", "Voronoi_volume_A3": 12.1}, "guest_to_neighbours_A": {"Cu": [2.46, 2.46], "Al": [2.79, 2.79, 2.79, 2.79, 2.79, 2.79, 2.79, 2.79]}, "guest_Voronoi_volume_A3": 15.2, "largest_move_of_the_host_A": 0.24}}], "at_the_boundary": [{"form": "in place of Cu, 1.3 Å from the plane", "such_places_per_nm2": 2.71, "note": "The guest has moved to a site of the host's other element, or that element has taken its own, so this is more than one defect.", "r²SCAN": {"site_without_the_guest": {"neighbours": "2 Cu at a mean 2.49 Å and 8 Al at a mean 2.55 Å", "Voronoi_volume_A3": 12.4}, "guest_off_that_site_A": 2.67, "guest_to_neighbours_A": {"Cu": [2.67, 2.69], "Al": [2.68, 2.76, 2.93, 3.0, 3.01, 3.08, 3.12, 3.2, 3.2, 3.21]}, "guest_Voronoi_volume_A3": 18.4, "largest_move_of_the_host_A": 2.53, "segregation_energy_eV": -0.78}}, {"form": "in place of Cu, 0.7 Å from the plane", "such_places_per_nm2": 2.71, "r²SCAN": {"site_without_the_guest": {"neighbours": "3 Cu at a mean 2.42 Å and 8 Al at a mean 2.67 Å", "Voronoi_volume_A3": 12.7}, "guest_to_neighbours_A": {"Cu": [2.47, 2.53, 2.56], "Al": [2.73, 2.78, 2.79, 2.83, 2.85, 2.95, 3.06, 3.23, 3.26]}, "guest_Voronoi_volume_A3": 15.6, "largest_move_of_the_host_A": 0.33, "segregation_energy_eV": -0.38}}, {"form": "in place of Cu, 0.5 Å from the plane", "such_places_per_nm2": 2.71, "r²SCAN": {"site_without_the_guest": {"neighbours": "2 Cu at a mean 2.49 Å and 8 Al at a mean 2.55 Å", "Voronoi_volume_A3": 12.4}, "guest_to_neighbours_A": {"Cu": [2.59, 2.64], "Al": [2.68, 2.71, 2.72, 2.76, 2.83, 2.83, 2.85, 3.22]}, "guest_Voronoi_volume_A3": 16.6, "largest_move_of_the_host_A": 0.53, "segregation_energy_eV": -0.31}}, {"form": "in place of Cu, 1.8 Å from the plane (the roomiest site)", "such_places_per_nm2": 2.71, "r²SCAN": {"site_without_the_guest": {"neighbours": "2 Cu at a mean 2.42 Å and 8 Al at a mean 2.58 Å", "Voronoi_volume_A3": 12.7}, "guest_to_neighbours_A": {"Cu": [2.46, 2.56], "Al": [2.75, 2.77, 2.79, 2.8, 2.84, 2.85, 2.87, 2.9]}, "guest_Voronoi_volume_A3": 16.1, "largest_move_of_the_host_A": 0.42, "segregation_energy_eV": -0.02}}, {"form": "in place of Cu, 1.7 Å from the plane (the tightest site)", "such_places_per_nm2": 2.71, "r²SCAN": {"site_without_the_guest": {"neighbours": "3 Cu at a mean 2.48 Å and 7 Al at a mean 2.52 Å", "Voronoi_volume_A3": 11.9}, "guest_to_neighbours_A": {"Cu": [2.51, 2.57, 2.58], "Al": [2.72, 2.72, 2.76, 2.79, 2.83, 2.84, 2.9]}, "guest_Voronoi_volume_A3": 15.4, "largest_move_of_the_host_A": 0.38, "segregation_energy_eV": 0.0}}, {"form": "in place of Cu, 2.8 Å from the plane", "such_places_per_nm2": 2.71, "r²SCAN": {"site_without_the_guest": {"neighbours": "2 Cu at a mean 2.40 Å and 8 Al at a mean 2.55 Å", "Voronoi_volume_A3": 12.0}, "guest_to_neighbours_A": {"Cu": [2.44, 2.49], "Al": [2.68, 2.75, 2.78, 2.79, 2.8, 2.8, 2.8, 2.88]}, "guest_Voronoi_volume_A3": 15.2, "largest_move_of_the_host_A": 0.32, "segregation_energy_eV": 0.39}}, {"form": "in place of Cu, 3.1 Å from the plane", "such_places_per_nm2": 2.71, "r²SCAN": {"site_without_the_guest": {"neighbours": "2 Cu at a mean 2.44 Å and 8 Al at a mean 2.53 Å", "Voronoi_volume_A3": 11.9}, "guest_to_neighbours_A": {"Cu": [2.49, 2.52], "Al": [2.71, 2.73, 2.74, 2.75, 2.76, 2.79, 2.79, 2.86]}, "guest_Voronoi_volume_A3": 15.2, "largest_move_of_the_host_A": 0.32, "segregation_energy_eV": 0.5}}], "lowest_form": {"segregation_energy_eV": {"r²SCAN": -0.38, "PBEsol": -0.38, "RPBE": -0.32}, "agreement": "The methods agree on the sign. In r²SCAN, PBEsol and RPBE the boundary binds the guest. They span 0.06 eV, or 16% of the largest."}, "cohesion": {"method": "The cell is parted at the weakest cut that was found for the clean boundary (others may be as weak) by 13 Å of vacuum, with a dipole correction, and relaxed. The change in the work of separation is the guest's energy on the faces less that in its lowest form at the boundary (Rice and Wang's measure), so a positive one strengthens it and a negative one embrittles it. This is ideal brittle parting, with no plasticity, and it matters only as far as the guest gathers there. r²SCAN relaxed 2 of the potential's forms on the faces.", "lab_check": "Too few measurements could be compared to pass or fail our changes to cohesion in conducting compounds. r²SCAN had the right sign for 0 of 2 guests that mechanical tests find to strengthen NiAl's boundaries, or for 2 of 2 with the guest left where the cut finds it. No other compound was checked.", "with_the_guest_in_its_lowest_form_on_or_just_under_either_face": {"form": "in place of Cu, 0.9 Å beyond the outermost plane of a face that ends in Al and Cu", "r²SCAN": {"site_without_the_guest": {"neighbours": "5 Al at a mean 2.48 Å and 1 Cu at a mean 2.40 Å"}, "guest_off_that_site_A": 0.88, "guest_to_neighbours_A": {"Cu": [2.77], "Al": [2.84, 2.85, 2.89, 2.94, 3.25]}, "largest_move_of_the_host_A": 0.12, "guest_Bader_charge_e": -0.47, "change_in_work_function_eV": 0.02, "segregation_energy_eV": -2.69}, "change_in_work_of_separation_eV_per_guest": {"r²SCAN": -2.32, "PBEsol": -2.07, "RPBE": -1.98}, "at_this_coverage": {"r²SCAN": {"J_m2": -0.5, "percent_of_the_clean_work": -22.9}}, "agreement": "The methods agree on the sign. In r²SCAN, PBEsol and RPBE it lowers the work of separation of the boundary. They span 0.34 eV, or 15% of the largest."}, "with_the_guest_left_where_that_cut_finds_it": "the same form"}, "structure": {"about": "The lowest form at the boundary, relaxed in r²SCAN, in Å, from the guest outwards. The boundary is normal to z.", "cell": [[6.84, -4.802, 0.0], [1.689, 9.603, 0.0], [0.0, 0.0, 28.107]], "atoms": "Sn 0.00 0.00 0.00; Cu 1.57 -1.37 1.32; Cu -0.10 -0.13 -2.52; Cu -1.70 1.49 -1.21; Al -2.50 0.29 1.06; Al -0.95 -2.46 0.88; Al 0.01 2.68 0.77; Al 2.61 0.96 0.51; Al 0.09 0.15 2.84; Al 2.38 -0.59 -1.64; Al 0.62 2.23 -1.99; Al -2.42 -0.93 -1.92; Al -0.09 -2.70 -1.82; Al 1.50 -3.80 0.64; Cu 1.41 -1.70 -3.55; Al -2.99 2.95 0.33; Al -3.80 -1.86 0.28; Cu -2.43 -3.31 -1.18; Cu -2.31 0.41 3.58; Al -1.47 2.73 2.97; Al 0.67 -2.58 3.38; Cu 2.41 3.40 1.12; Al 1.57 2.29 3.33; Al -1.61 1.39 -3.78; Al 3.03 -0.41 3.09; Al -2.36 -2.04 3.03; Al 1.43 0.79 -4.27; Al -1.54 3.95 -1.76; Al 3.78 1.65 -2.13; Cu -0.79 -4.73 -0.03; Al -0.94 -1.31 -4.55; Al 2.83 -3.31 -2.10; Cu 3.02 -2.90 2.42; Cu 3.88 1.89 2.38; Cu -0.83 -1.06 4.79; Cu 2.25 3.13 -3.57; Cu 0.71 4.69 -2.50; Al -1.43 5.11 1.01; Al -0.79 -4.71 2.59; Al 1.53 -0.20 5.31; Al -2.44 -3.38 -3.78; Al -0.82 1.43 5.40; Al -0.10 3.50 -4.53; Al -3.94 -0.81 -4.12; Al 1.26 -5.43 -1.44; Al 0.57 -4.00 -4.26; Cu 0.04 3.76 4.73; Cu 3.75 1.66 -4.70; Cu 2.91 -3.14 -4.70; Cu -2.43 0.21 -5.90; Al 2.16 -5.23 3.04; Al -3.04 3.98 -4.08; Cu 0.69 -2.53 5.91; Cu -1.46 5.21 3.55; Al 1.42 -1.61 -6.11; Al 3.03 -2.85 4.96; Cu 1.54 2.29 5.89; Al -0.10 1.06 -6.44; Al -3.18 -0.74 5.69; Al 3.88 1.94 4.94; Al -1.67 -3.39 5.39; Cu -0.93 -1.27 -7.07; Al 2.27 3.20 -6.11; Al 0.69 -5.00 5.27; Al -2.31 4.07 5.68; Al -0.81 -0.97 7.31; Al 2.90 0.52 -6.83; Al -2.43 2.68 -6.51; Al -0.94 -3.74 -6.45; Al -3.27 -2.12 -6.52; Cu 3.03 0.81 7.06; Cu -0.08 3.53 -7.05; Cu -1.59 5.01 -5.89; Al 0.69 1.16 8.02; Al -2.31 1.66 7.62; Al 2.20 -1.52 7.69; Al 0.04 3.83 7.29; Al 2.06 -4.28 -6.83; Cu 2.18 -4.00 7.07; Cu 1.42 2.06 -8.22; Cu 0.57 -2.74 -8.23; Al -2.42 0.27 -8.44; Al -3.15 -3.14 7.62; Al -0.16 -3.65 8.03; Cu -3.15 -0.67 8.23; Al 0.58 -0.27 -8.85; Al 2.92 -1.89 -8.73; Cu -2.30 4.14 8.22; Al -0.93 2.39 -9.17; Al -1.77 -2.42 -9.17; Cu -1.67 -2.11 9.43; Cu 2.91 0.58 -9.38; Cu -0.82 2.69 9.42; Al 0.67 -1.23 9.86; Al -1.58 5.07 -8.43; Al 1.36 -6.32 7.68; Al 3.04 0.86 9.58; Al -0.27 -5.07 -8.85; Al -1.69 0.37 10.07; Cu 2.06 -4.22 -9.38; Al 2.19 -3.94 9.59; Al 1.52 3.57 9.86; Cu 0.69 1.25 10.56; Al 1.41 2.07 -10.77; Cu -3.26 -0.88 -10.53; Al -0.91 -0.03 -11.06; Al 0.57 -2.73 -10.77; Cu -0.16 -3.55 10.57; Al 2.07 -6.69 -8.73; Al -3.15 2.97 10.34; Al -4.00 -1.84 10.34; Al -0.85 5.17 10.07; Cu -2.42 3.92 -10.53; Al -3.21 1.59 -11.10; Al 2.07 -0.59 -11.50; Cu 2.21 -0.30 11.61; Cu -0.90 2.46 -11.71; Al -0.07 4.77 -11.06; Cu -1.74 -2.35 -11.71; Al -1.64 -1.97 11.99; Al -0.79 2.83 11.99; Al 1.33 -2.56 12.27; Al -0.04 0.18 12.63; Al 2.17 2.25 12.27; Al -3.24 0.44 12.33; Cu 1.36 -5.10 11.61; Al 1.23 -5.39 -11.50; Cu 0.57 0.91 -12.94; Al -2.37 6.39 -11.09; Al -0.89 -4.62 12.63; Al -3.26 -0.76 -13.06; Cu -0.28 -3.89 -12.94; Al -0.24 -1.46 -13.44; Cu -3.13 2.87 12.89; Al -2.40 5.24 12.33; Cu -3.98 -1.93 12.89; Al 3.00 1.79 -13.26; Al 2.16 -3.01 -13.26; Al 0.60 3.34 -13.44; Al -2.42 4.04 -13.06; Al -1.76 1.41 -13.74; Cu 2.08 -0.56 -14.05; Al -2.61 -3.39 -13.74; Cu 1.24 -5.36 -14.05"}, "notes_on_the_results": {"doubts": ["A form at the boundary that relaxed about 0.4 eV lower isn't counted, since in it the guest or a host's atom moved to the other element's site."]}, "run_times": ["relaxations with the learned potential PET-MAD, which propose the guest's sites, 3 runs (96 to 144 atoms): 111 to 345 s each on 16 vCPUs (AMD EPYC, Intel Xeon).", "r²SCAN relaxation, 17 runs (96 to 144 atoms): 84 to 1,599 s each on 8 vCPUs (AMD EPYC, Intel Xeon).", "r²SCAN single point, with a search for lower electronic states, in the DFT code, 2 runs (96 atoms): 375 to 402 s each on 8 vCPUs (AMD EPYC).", "PBEsol stresses of the perfect crystal, for its lattice, in the DFT code (6 atoms): 51 s on 16 vCPUs (AMD EPYC).", "PBEsol single point, with a search for lower electronic states, in the DFT code, 2 runs (96 atoms): 158 to 172 s each on 8 vCPUs (AMD EPYC, Intel Xeon).", "RPBE stresses of the perfect crystal, for its lattice, in the DFT code (6 atoms): 49 s on 16 vCPUs (AMD EPYC).", "RPBE single point, with a search for lower electronic states, in the DFT code, 2 runs (96 atoms): 138 to 148 s each on 8 vCPUs (AMD EPYC).", "r²SCAN single point, with a search for lower electronic states, in the DFT code, 3 runs (144 atoms): 36 to 45 s each on one H100.", "r²SCAN single point, with a search for lower electronic states, in the DFT code, 7 runs (144 atoms): 592 to 1,388 s each on 16 vCPUs (AMD EPYC, AMD EPYC 9755, Intel Xeon).", "PBEsol single point, with a search for lower electronic states, in the DFT code (144 atoms): 283 s on 16 vCPUs (AMD EPYC 9755).", "PBEsol single point, with a search for lower electronic states, in the DFT code (144 atoms): 15 s on one H200.", "RPBE single point, with a search for lower electronic states, in the DFT code (144 atoms): 267 s on 16 vCPUs (AMD EPYC 9755).", "RPBE single point, with a search for lower electronic states, in the DFT code (144 atoms): 18 s on one H200.", "r²SCAN single point, with a search for lower electronic states, in the DFT code (144 atoms): 44 s on one H200.", "PBEsol single point, with a search for lower electronic states, in the DFT code, 2 runs (144 atoms): 22 to 26 s each on one H100.", "RPBE single point, with a search for lower electronic states, in the DFT code, 2 runs (144 atoms): 27 to 29 s each on one H100."]}